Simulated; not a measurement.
{"formula": "SrAl2GeO6", "space_group": "C2/c", "property": "lattice thermal conductivity", "of": {"temperature_K": 600}, "method": {"name": "the phonons' Boltzmann equation with three-phonon, four-phonon and isotope scattering, and wave-like tunnelling between branches, on forces from r²SCAN", "program": "The DFT code, phono3py 4.13 and FourPhonon 1.3, with our own scripts for the force constants", "known_error": "In our test of r²SCAN near 300 K on 7 crystals with such strongly damped phonons, it was typically a factor of 1.4 from the measured value, and mostly too low."}, "notes": ["The crystal is taken as perfectly ordered, and any mixing of its elements on one kind of site, as in a solid solution, would usually lower the conductivity, and greatly if their masses differ widely.", "The conductivity is a mean over directions, for the perfect lattice as it is at 0 K, whether or not that survives to this temperature.", "The force constants were fitted to the forces in 70 randomly displaced supercells, with Born charges found by perturbation theory with r²SCAN.", "The strongest bonds set the cubic forces' share, which says little of a loosely held atom.", "The carriers' medians are weighted by the heat that each mode carries, and that of the free path needn't be the product of the other two. These medians follow whichever modes still carry the heat, so more scattering can raise them.", "Branches are counted from the lowest at each wavevector.", "The phonons' mesh has 350 wavevectors, and a listed mode's share of the heat is that of all its equivalent wavevectors together. The modes nearest Γ also stand for the longer waves that the mesh misses, so their shares, and those of the lowest frequencies, depend on the mesh. The four-phonon rates are sampled at random, so the lifetime and share of a mode that is scattered mostly that way can be far off.", "Tunnelling between branches is in the conductivity, and is left out of the shares of the heat and of the medians.", "An element's sites are numbered in the order in which the structure lists them.", "Wavevectors q are in the reciprocal axes of the conventional cell. After ≡ comes the shortest equivalent one.", "The remaining notes are on the crystal's structure and ground state.", "The gap in r²SCAN is typically 20 to 30% too narrow, by our tests."], "caution": "Some of these results are doubtful; see the notes after them.", "values": {"conductivity_W_per_m_K": 1.8, "conductivity_by_axis_W_per_m_K": {"a": 1.6, "b": 1.4, "c": 2.3}, "principal_conductivities_W_per_m_K": [1.4, 1.6, 2.5], "isotopically_pure_conductivity_W_per_m_K": 1.8, "conductivity_in_100_nm_grains_W_per_m_K": 1.7, "conductivity_by_axis_within_one_100_nm_grain_W_per_m_K": {"a": 1.5, "b": 1.3, "c": 2.1}, "frequency_below_which_heat_is_carried_in_100_nm_grains_cm-1": {"50%": 105, "90%": 507}, "percent_of_heat_by_the_lowest_three_branches_in_100_nm_grains": 46, "lattice_thermal_diffusivity_mm2_per_s": 0.68, "isochoric_heat_capacity_MJ_per_m3_K": 2.67, "heat_carriers": {"median_free_path_nm": 1.6, "median_speed_km_per_s": 2.6, "median_lifetime_ps": 0.83, "percent_of_heat_capacity_that_carries_half_the_heat": 2.5}, "frequency_below_which_heat_is_carried_cm-1": {"50%": 73, "90%": 493}, "percent_of_heat_by_frequency_cm-1": {"0 to 100": 54, "100 to 200": 11, "200 to 300": 15, "300 to 400": 8, "400 to 500": 3, "500 to 600": 4, "600 to 700": 3, "over 700": 2}, "percent_of_heat_by_branch": {"1": 15, "2": 17, "3": 19, "4": 1, "5": 1, "6": 1, "7 to 60": 46}, "modes_that_carry_the_most_heat": [{"branch": 3, "at": "q = (1/5, 0, 0)", "equivalent_wavevectors": 2, "frequency_cm-1": 41, "speed_km_per_s": 6.1, "lifetime_ps": 12, "percent_of_heat": 6.6}, {"branch": 3, "at": "q = (1/5, 1/5, 0)", "equivalent_wavevectors": 4, "frequency_cm-1": 52, "speed_km_per_s": 4.9, "lifetime_ps": 4.5, "percent_of_heat": 2.6}, {"branch": 1, "at": "q = (0, 0, 1/7)", "equivalent_wavevectors": 2, "frequency_cm-1": 27, "speed_km_per_s": 3.2, "lifetime_ps": 11, "percent_of_heat": 1.9}, {"branch": 3, "at": "q = (0, 1/5, 0)", "equivalent_wavevectors": 2, "frequency_cm-1": 26, "speed_km_per_s": 4.2, "lifetime_ps": 9.0, "percent_of_heat": 1.8}, {"branch": 2, "at": "q = (0, 1/5, 1/7)", "equivalent_wavevectors": 4, "frequency_cm-1": 37, "speed_km_per_s": 3.3, "lifetime_ps": 5.8, "percent_of_heat": 1.7}, {"branch": 2, "at": "q = (1/5, 0, 0)", "equivalent_wavevectors": 2, "frequency_cm-1": 28, "speed_km_per_s": 3.8, "lifetime_ps": 7.6, "percent_of_heat": 1.5}, {"branch": 2, "at": "q = (0, 0, 1/7)", "equivalent_wavevectors": 2, "frequency_cm-1": 31, "speed_km_per_s": 3.2, "lifetime_ps": 8.6, "percent_of_heat": 1.5}, {"branch": 3, "at": "q = (1/5, 0, −1/7)", "equivalent_wavevectors": 2, "frequency_cm-1": 51, "speed_km_per_s": 4.9, "lifetime_ps": 3.6, "percent_of_heat": 1.4}], "heat_capacity_weighted_anharmonic_linewidth_percent_of_frequency": 6.1, "cubic_forces_at_classical_thermal_displacements_percent_of_harmonic": 21, "four_phonon_percent_of_heat_carrying_phonons_scattering": 23, "tunnelling_percent_of_conductivity": 40}, "structure": {"cell": {"a": 9.625, "b": 10.931, "c": 5.618, "beta": 110.07}, "sites": [["Sr", "4e", 0, 0.1542, 0.25], ["Al", "8f", 0.2362, 0.08, 0.8419], ["Ge", "4e", 0, 0.6947, 0.25], ["O", "8f", 0.0779, 0.3739, 0.0439], ["O", "8f", 0.1354, 0.2117, 0.698], ["O", "8f", 0.179, 0.0229, 0.0849]], "relaxed_in": "r²SCAN", "starting_structure": "a calculated one from the Alexandria database"}, "ground_state": {"method": "r²SCAN", "program": "dft", "energy_above_hull_meV_per_atom": 60, "magnetic_order": "none"}, "notes_on_the_results": {"notes": ["The direction of the lowest principal value lies along b.", "The conductivity would be 20% higher without four-phonon scattering, and 1% lower in the relaxation-time approximation.", "Our own correction for the longest sound waves, which phono3py's mesh samples poorly, gives 7% of the conductivity.", "The grains' walls are taken to scatter every phonon. The conductivity in grains includes 0.73 W/(m K) of tunnelling, which was calculated again with the walls' scattering added to the modes' widths. The values by axis within one grain include tunnelling.", "Tunnelling isn't calculated again for the mean values without four-phonon scattering and with one isotope of each element, but is held at 0.73 W/(m K).", "By the fitted force constants, the lowest optical mode at Γ is 82 cm⁻¹, moving the atoms mostly along a, with 81% of its kinetic energy on Sr; and the lowest mode of the waves that double the cell, at the zone-boundary point q = (1, 0, 0) ≡ (0, 1, 0), is 37 cm⁻¹, with 59% of its kinetic energy on O (38% on O1 and 11% on O2), 29% on Sr and 11% on Al. Under 40 cm⁻¹ the fit can be off by tens of cm⁻¹, and can hide a weak instability. A mode can be low because its atoms are heavy, so these shares needn't show which atom is held most loosely.", "At 600 K its phonons are strongly damped. Heat then also shifts their frequencies, which is left out, and can change the value by a third or more.", "A separate calculation of its harmonic spectrum, by frozen waves, found no imaginary mode at its own wavevectors."]}, "run_times": {"this_property": ["Drawing of randomly displaced supercells: 2 s on 4 vCPUs (AMD EPYC).", "r²SCAN single point, 70 runs: from 7 s (100 atoms, 2 k-points) to 20 s (100 atoms, 2×2×2 k-mesh) on 16 vCPUs (AMD EPYC), summing to 13 min.", "r²SCAN single point, 4 runs (60 atoms, 4 k-points): 11 to 12 s each on 4 vCPUs (AMD EPYC), summing to 47 s.", "r²SCAN DFPT permittivity and Born charges with their ground state (20 atoms, 36 k-points, further k-points of its own for the field's response): 18 s on 16 vCPUs (AMD EPYC).", "phono3py and FourPhonon, phonon Boltzmann transport with three-phonon scattering and randomly sampled four-phonon processes, after a fit of force constants to given forces (20 atoms, 350 three-phonon q-points): 12 min on 16 vCPUs (AMD EPYC).", "Together these used 6.8 vCPU-hours."]}}